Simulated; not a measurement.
{"formula": "FeGe(BO3)2", "space_group": "P-1", "property": "altermagnetism and spin splitting", "method": {"name": "r²SCAN+U (U = 2.5 eV on Fe)", "program": "dft", "known_error": "Its classing of a given order agreed with a second analysis for all 137 antiferromagnets in our tests, so it is as sure as the calculated order and structure."}, "notes": ["The remaining notes are on the crystal's structure and ground state.", "The crystal's structure is within 0.1 Å of space group R-3.", "In our tests on oxides, the gap in r²SCAN with a U missed measured ones by 0.5 eV on average, and was about as often too wide as too narrow.", "r²SCAN+U can choose the wrong magnetic order, or give one to a crystal that really has none.", "With a U, an order of the d orbitals can distort a crystal far more than it really does."], "values": {"is_altermagnet": false, "largest_spin_moment_within_a_sphere_μB": 3.53}, "structure": {"cell": {"a": 4.593, "b": 4.599, "c": 5.547, "alpha": 90.24, "beta": 114.19, "gamma": 119.76}, "sites": [["Fe", "1a", 0, 0, 0], ["Ge", "1g", 0, 0.5, 0.5], ["B", "2i", 0.48, 0.2399, 0.7214], ["O", "2i", 0.1995, 0.9318, 0.7286], ["O", "2i", 0.2049, 0.7321, 0.273], ["O", "2i", 0.4559, 0.526, 0.727]], "relaxed_in": "r²SCAN+U (U = 2.5 eV on Fe)", "starting_structure": "a calculated one from the Alexandria database"}, "ground_state": {"method": "r²SCAN+U", "program": "dft", "energy_above_hull_meV_per_atom": 0, "magnetic_order": "antiferromagnetic"}, "notes_on_the_results": {"notes": ["In the calculated order, spins are opposed in 2/3 of the Fe–Fe pairs at 4.60 Å and in all at 5.55 Å. The real crystal's pattern can be another.", "It isn't an altermagnet, since a translation takes one spin's atoms to the other's, which makes the two spins' bands the same at every k-point. None of the orders that were searched is one.", "The remaining notes are on the crystal's structure and ground state.", "The crystal's relaxation began in space group R-3 with 10 atoms in the primitive cell, and didn't keep that symmetry."]}}